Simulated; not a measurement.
{"title": "On GaF₃(01-12) at its sixfold site, one Ga atom takes 1 C₂H₅ in exchange for the surface's halide", "sort": "ligand exchange", "process": "A model of a step in thermal atomic layer etching. Materials and reagents are varied systematically, so this pair needn't be a known or workable etch.", "surface": "GaF₃(01-12) at its sixfold site. The reacting atom is one of the top Ga atoms, chosen for its bonds to F. It starts with 6 F as neighbours, of which 1 F is terminal.", "notation": "Each energy is that of its equation's right side less the left, so it's negative where energy is released. What isn't in square brackets is a gas.", "series": [{"series": "On fluorides and fluorinated surfaces, a metal atom takes 1 C₂H₅ in exchange for the surface's halide", "what_changes": "the surface", "here": "GaF₃(01-12) at its sixfold site"}, {"series": "On surfaces of GaF₃, a metal atom takes 1 C₂H₅ in exchange for the surface's halide", "what_changes": "the face or the site", "here": "GaF₃(01-12) at its sixfold site"}, {"series": "On GaF₃(01-12) at its sixfold site, one Ga atom takes 1 of an anionic ligand in exchange for the surface's halide", "what_changes": "the ligand", "here": "C₂H₅"}, {"series": "On GaF₃(01-12) at its sixfold site, one Ga atom takes one C₂H₅ after another", "what_changes": "their number", "here": 1}], "method": {"slab": "The slab was cut from the crystal, at r²SCAN+rVV10's lattice, as a stoichiometric and nonpolar one whose ending the learned potential PET-MAD chose. Both its sides were relaxed in r²SCAN+rVV10 before its lowest atoms were held. For this record DFT relaxed all but the 56 held atoms of the slab's 192 (Ga₄₈F₁₄₄), in a periodic cell of 14.21 by 14.21 Å at 86° (2.01 nm²) that is 30 Å high.", "dft": "Plane-wave PAW DFT in our DFT code, with a cutoff of 570 eV (around which the plane waves fade out), the Γ point alone, Gaussian smearing of 0.02 eV and a dipole correction. Each gas is one molecule in a box, at the same cutoff. Structures were converged on r²SCAN+rVV10's own forces, to 0.03 eV/Å unless a doubt says otherwise, by our optimiser, in which a learned potential only chooses the next point. Each energy is then a single point with a search for lower electronic states, magnetic ones included. The values in HSE06-D3(BJ), rev-vdW-DF2, RPBE and ωB97M-V are such single points on r²SCAN+rVV10's structures, and not those methods' own minima or saddles. RPBE has no dispersion term, so can put a state that dispersion binds, as it does a large adsorbed molecule, far too high.", "search": "Each changed surface was searched with the potential PET-MAD-S 1.6, learned from r²SCAN without spin, with D3(BJ) added, in 144 to 816 relaxations from random starts, short hot dynamics, ligands placed anew and hops of anions. Only forms in which every ligand is whole and bonded to the reacting atom, and no other metal atom has moved by over 1.6 Å, were counted. Those counts include a deeper search, from new starts and with more moves of anions, for the surface without its Ga atom and 3 F. The vacancy was also searched without the limit on moves. Molecules' shapes and spins were searched with the learned potential OrbMol-v2. DFT relaxed the lowest one or few of each, and its own lowest is given. A lower form may exist.", "crystal": "The bulk crystal is GaF₃ in the space group R-3c, relaxed in r²SCAN+rVV10, with a 5×5×5 mesh of k-points."}, "known_errors": ["This sort missed our check against the temperatures at which chlorosilanes and TiCl₄ begin to etch fluoride powders, which tests only an order. Over 17 cases, the energy of an atom's whole removal from one flat face in r²SCAN+rVV10 put 28 of 38 like pairs (74%) in the measured order, where the mark was 75% and chance gives 50%. Those cases rest on seven slabs, and no other ligand or sort of surface was tested.", "A search with twice the effort and another seed led DFT to a form of one of the changed surfaces over 0.1 eV lower in 11 of 46 repeated cases (by up to 1.33 eV). Those repeats were made without any deeper search. On halides, slabs with 1.5 to 2.1 times the atoms changed 12 cases' energies by 0.076 eV on average (2.1% of their mean size), and by at most 0.22. VASP, on the same structures and where it found the same total moments, changed 26 cases' energies by 0.035 eV on average (1.3% of their mean size), and by at most 0.18. A finer k-mesh changed 24 cases' energies by 0.007 eV on average (0.2% of their mean size), and by at most 0.08.", "With two or more ligands on the atom, one search alone can miss a far lower form. ", "Molecules and crystals passed our check of the changes between like cases, against measured or tabulated enthalpies, which include the vibrations that these energies lack. r²SCAN+rVV10's mean errors, with their shares of the enthalpies' mean size, were 0.17 eV (5%) for 19 sublimations of halides, 0.10 eV (9%) for 13 gaseous dimers and adducts, 0.31 eV (33%) for 9 gas reactions that each exchange two to four F for Cl (half of it from InF₃ alone) and 0.33 eV (35%) for 4 reactions that form gaseous acetylacetonates. In the first two groups its values mostly lie above the enthalpies. On r²SCAN+rVV10's structures the four shares were 4, 8, 50 and 52% in HSE06-D3(BJ); 11, 10, 39 and 46% in rev-vdW-DF2; 43, 42, 41 and 53% in RPBE; 4, 5, 35 and 24% in ωB97M-V.", "Energies are electronic ones, extrapolated to no smearing, with no zero-point, thermal or entropy terms and no spin–orbit coupling. They hold for this slab and coverage, and the slab's size wasn't varied for this case.", "These are differences between minima. No barrier was calculated, nor any decomposition of the ligands, and each gas is the one written molecule, though some would condense or form larger ones."], "values": [{"quantity": "energy to take up the last ligand from its acid", "definition": "[the starting surface] + C₂H₆ → [the surface with 1 C₂H₅ on its Ga atom and 1 F fewer] + HF", "eV": {"r²SCAN+rVV10": 0.77, "HSE06-D3(BJ)": 0.7, "rev-vdW-DF2": 0.59, "RPBE": 0.98, "ωB97M-V": 0.7}, "agreement": "The 4 methods with dispersion agree on the sign, and span 0.18 eV, or 23% of r²SCAN+rVV10's value. RPBE, without dispersion, has the same sign as r²SCAN+rVV10."}, {"quantity": "energy for the atom to leave with its ligands", "definition": "[the surface with 1 C₂H₅ on its Ga atom and 1 F fewer] → [the surface without its Ga atom and 3 F] + GaF₂(C₂H₅)", "eV": {"r²SCAN+rVV10": 4.48, "HSE06-D3(BJ)": 3.91, "rev-vdW-DF2": 3.52, "RPBE": 1.63, "ωB97M-V": 4.22}, "agreement": "The 4 methods with dispersion agree on the sign, and span 0.96 eV, or 21% of r²SCAN+rVV10's value. RPBE, without dispersion, has the same sign as r²SCAN+rVV10."}, {"quantity": "energy for the atom to leave as its plain halide", "definition": "[the starting surface] → [the surface without its Ga atom and 3 F] + GaF₃", "eV": {"r²SCAN+rVV10": 4.67, "HSE06-D3(BJ)": 4.11, "rev-vdW-DF2": 3.62, "RPBE": 2.06, "ωB97M-V": 4.39}, "agreement": "The 4 methods with dispersion agree on the sign, and span 1.05 eV, or 22% of r²SCAN+rVV10's value. RPBE, without dispersion, has the same sign as r²SCAN+rVV10."}, {"quantity": "energy of the whole removal from this site", "definition": "[the starting surface] + C₂H₆ → [the surface without its Ga atom and 3 F] + GaF₂(C₂H₅) + HF", "eV": {"r²SCAN+rVV10": 5.26, "HSE06-D3(BJ)": 4.61, "rev-vdW-DF2": 4.12, "RPBE": 2.61, "ωB97M-V": 4.92}, "agreement": "The 4 methods with dispersion agree on the sign, and span 1.14 eV, or 22% of r²SCAN+rVV10's value. RPBE, without dispersion, has the same sign as r²SCAN+rVV10."}, {"quantity": "energy of the vacancy's healing", "definition": "[the surface without its Ga atom and 3 F] → [the surface without its Ga atom and 3 F, with its other metal atoms free to change sites]", "eV": {"r²SCAN+rVV10": -0.97, "HSE06-D3(BJ)": -0.92, "rev-vdW-DF2": -0.96, "RPBE": -1.15, "ωB97M-V": -0.94}, "agreement": "The 4 methods with dispersion agree on the sign, and span 0.05 eV, or 5% of r²SCAN+rVV10's value. RPBE, without dispersion, has the same sign as r²SCAN+rVV10."}, {"quantity": "energy of the whole removal from the bulk crystal", "definition": "[one Ga atom's share of the bulk crystal] + C₂H₆ → GaF₂(C₂H₅) + HF", "eV": {"r²SCAN+rVV10": 3.52, "HSE06-D3(BJ)": 3.03, "rev-vdW-DF2": 2.71, "RPBE": 1.69, "ωB97M-V": 3.29}, "agreement": "The 4 methods with dispersion agree on the sign, and span 0.81 eV, or 23% of r²SCAN+rVV10's value. RPBE, without dispersion, has the same sign as r²SCAN+rVV10."}, {"quantity": "dimerisation energy of the product", "definition": "2 GaF₂(C₂H₅) → (GaF₂(C₂H₅))₂", "eV": {"r²SCAN+rVV10": -1.93, "HSE06-D3(BJ)": -1.71, "rev-vdW-DF2": -1.57, "RPBE": -1.12, "ωB97M-V": -1.82}, "agreement": "The 4 methods with dispersion agree on the sign, and span 0.36 eV, or 19% of r²SCAN+rVV10's value. RPBE, without dispersion, has the same sign as r²SCAN+rVV10."}, {"quantity": "energy to take up the last ligand from another reagent", "definition": "[the starting surface] + Zn(C₂H₅)₂ → [the surface with 1 C₂H₅ on its Ga atom and 1 F fewer] + ZnF(C₂H₅)", "eV": {"r²SCAN+rVV10": -0.54, "HSE06-D3(BJ)": -0.52, "rev-vdW-DF2": -0.67, "RPBE": -0.3, "ωB97M-V": -0.56}, "agreement": "The 4 methods with dispersion agree on the sign, and span 0.15 eV, or 28% of r²SCAN+rVV10's value. RPBE, without dispersion, has the same sign as r²SCAN+rVV10."}, {"quantity": "energy of the whole removal from this site by that reagent", "definition": "[the starting surface] + Zn(C₂H₅)₂ → [the surface without its Ga atom and 3 F] + GaF₂(C₂H₅) + ZnF(C₂H₅)", "eV": {"r²SCAN+rVV10": 3.94, "HSE06-D3(BJ)": 3.39, "rev-vdW-DF2": 2.85, "RPBE": 1.33, "ωB97M-V": 3.66}, "agreement": "The 4 methods with dispersion agree on the sign, and span 1.09 eV, or 28% of r²SCAN+rVV10's value. RPBE, without dispersion, has the same sign as r²SCAN+rVV10."}], "notes": ["In the search for the surface with 1 C₂H₅ on its Ga atom and 1 F fewer, the learned potential met a form 0.48 eV below its own lowest, in which a ligand broke up or bonded to another atom than a metal's, and which DFT didn't calculate. That form was passed over, so the state may be metastable.", "The energies of leaving and removal are to the vacancy at the atom's own site. Adding the energy of healing gives them once its neighbours have moved."], "states": {"about": "All of these are r²SCAN+rVV10's, unless a key names another method. An atom's number is its place in the cell, and a bonded neighbour is any atom within about 1.3 times the sum of the covalent radii. A slab's gap and edges are those of the whole thin slab at its k-points, surface states and underside included, so they aren't the material's own. Where a molecule has no bound empty level, its LUMO is a state of its box. The dipole is the whole cell's, and is positive where its positive end is on top. Numbers differ from state to state. Positions are those of the reacting atom, its ligands and their bonded neighbours, or of the atoms around a vacancy, with the vacuum along +z.", "each": [{"state": "the starting surface", "formula": "Ga₄₈F₁₄₄", "bonded_neighbours_Å": {"Ga46": "F182 1.74, F141 1.92, F149 1.94, F171 1.94, F168 1.96, F128 1.96"}, "bonds_that_tie_it_to_the_surface_Å": {"Ga46": [1.92, 1.94, 1.94, 1.96, 1.96]}, "bader_charges_e": {"Ga46": 2.22}, "gap_eV": {"r²SCAN+rVV10": 4.49, "HSE06-D3(BJ)": 6.03}, "band_edges_from_the_vacuum_eV": {"r²SCAN+rVV10": {"highest_filled": -10.25, "lowest_empty": -5.76}, "HSE06-D3(BJ)": {"highest_filled": -11.43, "lowest_empty": -5.4}}, "dipole_e_Å": 0.0, "positions_Å": "Ga46 4.77 7.76 15.10; F128 5.06 7.21 13.24; F141 6.63 7.32 15.37; F149 4.32 5.91 15.44; F168 5.35 9.52 14.47; F171 2.97 8.10 14.45; F182 4.41 8.32 16.70"}, {"state": "the surface with 1 C₂H₅ on its Ga atom and 1 F fewer", "formula": "Ga₄₈C₂H₅F₁₄₃", "other_starts_relaxed_by_dft_lie_higher_by_eV": [0.27], "bonded_neighbours_Å": {"Ga46": "C192 1.96, F141 1.99, F171 2.01, F149 2.01, F168 2.02, F128 2.02"}, "bonds_that_tie_it_to_the_surface_Å": {"Ga46": [1.99, 2.01, 2.01, 2.02, 2.02]}, "ligands'_bonds_to_metal_atoms_Å": ["C₂H₅: C192–Ga46 1.96"], "rise_from_its_starting_place_Å": 0.12, "bader_charges_e": {"Ga46": 1.88, "C192": -0.33, "sum over the ligands": -0.25}, "gap_eV": {"r²SCAN+rVV10": 3.08, "HSE06-D3(BJ)": 4.06}, "band_edges_from_the_vacuum_eV": {"r²SCAN+rVV10": {"highest_filled": -8.37, "lowest_empty": -5.29}, "HSE06-D3(BJ)": {"highest_filled": -8.99, "lowest_empty": -4.93}}, "dipole_e_Å": 0.53, "positions_Å": "Ga46 4.77 7.81 15.22; F128 5.02 7.23 13.30; F141 6.69 7.29 15.38; F149 4.33 5.86 15.48; F168 5.38 9.55 14.39; F171 2.93 8.10 14.47; C192 4.50 8.44 17.05; C193 5.43 9.57 17.47; H194 4.65 7.57 17.69; H195 3.45 8.74 17.14; H196 5.27 10.50 16.91; H197 6.48 9.31 17.37; H198 5.26 9.85 18.51"}, {"state": "C₂H₆", "formula": "C₂H₆", "bonded_neighbours_Å": {"H1": "C2 1.09"}, "bader_charges_e": {"H1": -0.02, "C2": 0.06}}, {"state": "HF", "formula": "HF", "bonded_neighbours_Å": {"H1": "F2 0.92"}, "bader_charges_e": {"H1": 0.72, "F2": -0.72}}, {"state": "the surface without its Ga atom and 3 F", "formula": "Ga₄₇F₁₄₁", "other_starts_relaxed_by_dft_lie_higher_by_eV": [0.04, 0.28, 0.29, 0.38], "bonded_neighbours_Å": {"F178": "Ga34 1.86, Ga44 2.02", "F165": "Ga42 1.74", "F140": "Ga31 1.74", "F127": "Ga25 1.88, Ga34 1.93", "Ga34": "F147 1.80, F148 1.85, F178 1.86, F127 1.93, F170 1.94", "Ga44": "F168 1.84, F95 1.85, F171 1.87, F169 1.95, F178 2.02, F179 2.05", "Ga35": "F177 1.73, F162 1.84, F142 1.87, F149 1.89, F143 1.94"}, "gap_eV": {"r²SCAN+rVV10": 4.25, "HSE06-D3(BJ)": 5.78}, "dipole_e_Å": 0.52, "positions_Å": "Ga34 4.30 5.63 14.39; Ga35 4.36 0.48 15.04; Ga44 1.24 7.34 14.86; F127 5.02 6.93 13.16; F140 6.70 7.30 15.70; F165 5.46 9.54 14.65; F178 3.23 7.01 15.01"}, {"state": "GaF₂(C₂H₅)", "formula": "GaC₂H₅F₂", "bonded_neighbours_Å": {"Ga1": "F3 1.74, F2 1.74, C4 1.93"}, "bader_charges_e": {"Ga1": 1.7, "F2": -0.73, "F3": -0.73, "C4": -0.34}, "homo_lumo_gap_eV": {"r²SCAN+rVV10": 6.44, "HSE06-D3(BJ)": 7.2}, "positions_Å": "Ga1 7.22 7.78 7.85; F2 7.38 8.08 6.14; F3 6.31 6.32 8.11; C4 7.96 8.93 9.21; C5 8.75 10.11 8.64; H6 8.58 8.30 9.85; H7 7.12 9.27 9.83; H8 8.13 10.74 8.01; H9 9.59 9.78 8.04; H10 9.14 10.73 9.45"}, {"state": "GaF₃", "formula": "GaF₃", "bonded_neighbours_Å": {"Ga1": "F4 1.72, F2 1.72, F3 1.72"}, "bader_charges_e": {"Ga1": 2.07, "F4": -0.69}}, {"state": "the surface without its Ga atom and 3 F, with its other metal atoms free to change sites", "formula": "Ga₄₇F₁₄₁", "other_starts_relaxed_by_dft_lie_higher_by_eV": [0.09, 0.1, 0.11, 0.23], "bonded_neighbours_Å": {"F168": "Ga31 1.72", "Ga31": "F168 1.72, F139 1.84, F138 1.90, F165 1.91, F127 2.01", "F165": "Ga42 1.85, Ga31 1.91", "F127": "Ga25 1.86, Ga31 2.01", "Ga34": "F140 1.72, F149 1.84, F147 1.87, F146 1.92, F171 1.93", "Ga36": "F177 1.76, F146 1.85, F89 1.87, F101 1.88, F104 1.91", "Ga44": "F95 1.85, F170 1.86, F169 1.89, F172 1.95, F97 1.98, F96 1.99", "Ga15": "F174 1.71, F179 1.89, F137 1.90, F99 1.91, F95 1.92"}, "gap_eV": {"r²SCAN+rVV10": 4.44, "HSE06-D3(BJ)": 5.98}, "dipole_e_Å": 0.3}, {"state": "(GaF₂(C₂H₅))₂", "formula": "Ga₂C₄H₁₀F₄", "other_starts_relaxed_by_dft_lie_higher_by_eV": [0.07], "bonded_neighbours_Å": {"Ga1": "F2 1.74, F3 1.93, F12 1.93, C4 1.93", "Ga11": "F13 1.74, F3 1.93, F12 1.93, C14 1.93"}, "bader_charges_e": {"Ga1": 1.76, "Ga11": 1.76, "F13": -0.74, "C14": -0.34}}, {"state": "Zn(C₂H₅)₂", "formula": "ZnC₄H₁₀", "bonded_neighbours_Å": {"Zn1": "C2 1.93, C9 1.93"}, "bader_charges_e": {"Zn1": 0.78, "C9": -0.31}}, {"state": "ZnF(C₂H₅)", "formula": "ZnC₂H₅F", "bonded_neighbours_Å": {"Zn1": "F2 1.74, C3 1.90"}, "bader_charges_e": {"Zn1": 0.99, "F2": -0.72, "C3": -0.27}}]}, "run_times": ["r²SCAN+rVV10 relaxation in our DFT code, with the learned potential PET-MAD choosing the steps, 13 runs (188 to 198 atoms): 59 to 524 s each on 16 vCPUs (AMD EPYC, Intel Xeon).", "r²SCAN+rVV10 single point in our DFT code, with a search for lower electronic states, 13 runs (188 to 198 atoms): 106 to 351 s each on 16 vCPUs (AMD EPYC, AMD EPYC 9755, Intel Xeon, Intel Xeon 6975P-C).", "search for low forms with the learned potential PET-MAD and D3(BJ), 6 runs (188 to 198 atoms): 3,306 to 7,523 s each on 16 vCPUs (AMD EPYC, Intel Xeon).", "rev-vdW-DF2 single point in our DFT code, with a search for lower electronic states, 4 runs (188 to 198 atoms): 71 to 228 s each on 16 vCPUs (AMD EPYC, AMD EPYC 9755, Intel Xeon).", "RPBE single point in our DFT code, with a search for lower electronic states, 4 runs (188 to 198 atoms): 50 to 232 s each on 16 vCPUs (AMD EPYC, AMD EPYC 9755, Intel Xeon).", "HSE06-D3(BJ) single point in our DFT code, with a search for lower electronic states (192 atoms): 21 s on one H200.", "ωB97M-V single point in our DFT code, with a search for lower electronic states (192 atoms): 58 s on one H200.", "HSE06-D3(BJ) single point in our DFT code, with a search for lower electronic states (198 atoms): 25 s on one H100.", "ωB97M-V single point in our DFT code, with a search for lower electronic states, 3 runs (188 to 198 atoms): 56 to 68 s each on one H100.", "search for a molecule's low forms with the learned potential OrbMol-v2, 7 runs (2 to 19 atoms): 11 to 73 s each on 8 vCPUs (AMD EPYC, Intel Xeon).", "r²SCAN+rVV10 relaxation of a molecule in our DFT code, with the learned potential OrbMol-v2 choosing the steps, 8 runs (2 to 20 atoms): 12 to 40 s each on 16 vCPUs (AMD EPYC).", "r²SCAN+rVV10 single point of a molecule in our DFT code, with a search for lower electronic states, 6 runs (2 to 15 atoms): 29 to 62 s each on 8 vCPUs (AMD EPYC).", "rev-vdW-DF2 single point of a molecule in our DFT code, with a search for lower electronic states, 6 runs (2 to 15 atoms): 18 to 36 s each on 8 vCPUs (AMD EPYC).", "RPBE single point of a molecule in our DFT code, with a search for lower electronic states, 6 runs (2 to 15 atoms): 9 to 18 s each on 8 vCPUs (AMD EPYC).", "HSE06-D3(BJ) single point of a molecule in our DFT code, with a search for lower electronic states, 3 runs (2 to 8 atoms): 19 to 24 s each on 8 vCPUs (AMD EPYC).", "ωB97M-V single point of a molecule in our DFT code, with a search for lower electronic states, 3 runs (2 to 8 atoms): 61 to 66 s each on 8 vCPUs (AMD EPYC).", "HSE06-D3(BJ) single point in our DFT code, with a search for lower electronic states, 2 runs (188 atoms): 686 to 738 s each on 16 vCPUs (AMD EPYC, Intel Xeon).", "a run of our DFT code that needed more memory, 2 runs (188 atoms): 745 to 1,726 s each on 16 vCPUs (Intel Xeon).", "HSE06-D3(BJ) single point of a molecule in our DFT code, with a search for lower electronic states, 3 runs (9 to 15 atoms): 10 to 13 s each on one H200.", "ωB97M-V single point of a molecule in our DFT code, with a search for lower electronic states, 3 runs (9 to 15 atoms): 14 to 20 s each on one H200.", "r²SCAN+rVV10 single point of a molecule in our DFT code, with a search for lower electronic states, 2 runs (20 atoms): 52 to 61 s each on 16 vCPUs (AMD EPYC, Intel Xeon).", "rev-vdW-DF2 single point of a molecule in our DFT code, with a search for lower electronic states (20 atoms): 36 s on 16 vCPUs (AMD EPYC).", "RPBE single point of a molecule in our DFT code, with a search for lower electronic states (20 atoms): 30 s on 16 vCPUs (Intel Xeon 6975P-C).", "HSE06-D3(BJ) single point of a molecule in our DFT code, with a search for lower electronic states (20 atoms): 75 s on 16 vCPUs (AMD EPYC).", "ωB97M-V single point of a molecule in our DFT code, with a search for lower electronic states (20 atoms): 216 s on 16 vCPUs (AMD EPYC).", "r²SCAN+rVV10 single point of the bulk crystal in our DFT code, with a search for lower electronic states (8 atoms): 5 s on 16 vCPUs (AMD EPYC).", "rev-vdW-DF2 single point of the bulk crystal in our DFT code, with a search for lower electronic states (8 atoms): 5 s on 16 vCPUs (AMD EPYC).", "RPBE single point of the bulk crystal in our DFT code, with a search for lower electronic states (8 atoms): 4 s on 16 vCPUs (AMD EPYC).", "HSE06-D3(BJ) single point of the bulk crystal in our DFT code, with a search for lower electronic states (8 atoms): 56 s on 16 vCPUs (AMD EPYC).", "ωB97M-V single point of the bulk crystal in our DFT code, with a search for lower electronic states (8 atoms): 18 s on one H200."]}